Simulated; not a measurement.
{"formula": "KTlPb2Cl6", "space_group": "R3", "property": "orbital make-up of the electronic states", "method": {"name": "r²SCAN+rVV10, with Löwdin's projections of the states", "program": "our DFT code", "known_error": "In our tests on 61 crystals, our DFT code and VASP agreed within 0.05 eV on a centre and 1 point on a share nine times in ten, but another choice of orbitals often changes a share by 10 to 60% of itself, and typically moves a centre by 0.1 eV, or by 0.3 for an early metal's d and 0.7 for a metal's p."}, "notes": ["Our DFT code projects the states on free atoms' orbitals, made orthogonal by Löwdin's method, and our own script averages over energy, so counts and shares are approximate.", "A shell's centre is the mean energy of the middle 80% of its filled states, over all its element's atoms, and its marks are the means around their 10% and 90% points. Its count includes its share of the bonds, so a formally empty shell has one too.", "Energies are from the valence-band top, and states are counted down to −17 eV. A shell may have gaps between its marks, so its centre is a mean and needn't be a level. Weight in a distant band can pull a mark far out, and the centre too.", "The shares of the highest filled and the lowest empty state are means over any states that are degenerate with them. Those within 0.3 eV can differ, since a flatter band nearby can outweigh that state.", "The rest of the states lies in shells that aren't named, such as most elements' outer s, or in no orbital, as between the atoms. Most metals' empty p shells aren't projected on, so their neighbours' counts and shares take in part of that weight.", "These states are calculated without spin–orbit coupling, which would split Pb 6p and Tl 6p.", "The remaining notes are on the crystal's structure and ground state.", "Without spin–orbit coupling, the gap in r²SCAN+rVV10 of a halide of Tl or Pb is typically about 10% too narrow.", "With spin–orbit coupling a gap in r²SCAN+rVV10 is usually too narrow, so it needn't be nearer the real one than the gap without."], "structure": {"cell": {"a": 7.827, "c": 18.131}, "sites": [["K", "3a", 0, 0, 0], ["Tl", "3a", 0, 0, 0.4941], ["Pb", "3a", 0, 0, 0.2278], ["Pb", "3a", 0, 0, 0.7244], ["Cl", "9b", 0.0693, 0.3733, 0.2921], ["Cl", "9b", 0.0818, 0.7157, 0.7963]], "relaxed_in": "r²SCAN+rVV10", "starting_structure": "a calculated one from the Alexandria database"}, "values": {"filled_shells": {"K 3p": {"electrons_per_atom": 6.0, "centre_eV": -12.19, "lower_mark_eV": -12.2, "upper_mark_eV": -12.2}, "Tl 6s": {"electrons_per_atom": 2.0, "centre_eV": -3.28, "lower_mark_eV": -4.4, "upper_mark_eV": -0.7}, "Tl 6p": {"electrons_per_atom": 0.7, "centre_eV": null, "lower_mark_eV": null, "upper_mark_eV": -1.7}, "Pb 6s": {"electrons_per_atom": 2.0, "centre_eV": -6.18, "lower_mark_eV": -8.2, "upper_mark_eV": -0.7}, "Pb 6p": {"electrons_per_atom": 1.3, "centre_eV": null, "lower_mark_eV": null, "upper_mark_eV": -2.0}, "Cl 3p": {"electrons_per_atom": 5.5, "centre_eV": -2.05, "lower_mark_eV": -3.5, "upper_mark_eV": -1.0}}, "shares_within_0.3_eV_of_the_valence_band_top_percent": {"Cl 3p": 68, "Pb 6s": 25, "Pb 6p": 5, "the rest": 1}, "shares_within_0.3_eV_of_the_conduction_band_bottom_percent": {"Pb 6p": 65, "Tl 6p": 14, "Cl 3p": 8, "the rest": 12}, "shares_of_the_highest_filled_state_percent": {"Cl 3p": 67, "Pb 6s": 27, "Pb 6p": 5, "the rest": 1}, "shares_of_the_lowest_empty_state_percent": {"Pb 6p": 60, "Tl 6p": 21, "Cl 3p": 7, "the rest": 11}}, "ground_state": {"method": "r²SCAN+rVV10", "program": "our DFT code", "energy_above_hull_meV_per_atom": 56, "magnetic_order": "none"}, "notes_on_the_results": {"notes": ["Part of Tl 6p lies far down, among the s bands, which pull its lower mark down to −14.5 eV, and can pull its centre too, which comes out at −4.73 eV, so neither is given as a value.", "Part of Pb 6p lies far down, among the s bands, which pull its lower mark down to −14.4 eV, and can pull its centre too, which comes out at −4.68 eV, so neither is given as a value.", "The highest energy at which K 3p holds most of the states is −12.15 eV, and the next band begins 2.30 eV above that."]}, "run_times": {"this_property": ["Our DFT code, r²SCAN+rVV10 single point with density of states (10 atoms, 4×4×4 k-mesh, 9×9×9 k-mesh for the density of states): 19 s on 16 vCPUs (AMD EPYC)."]}}